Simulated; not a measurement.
{"formula": "La5Sn3Br", "space_group": "P6_3/mcm", "property": "a calculation that gave no result", "of": {"calculation": "magnetocrystalline anisotropy", "settings": {"functional": "r2SCAN", "self-consistent": false}}, "method": {"name": "magnetocrystalline anisotropy, for the crystal as relaxed in r²SCAN", "program": "dft"}, "notes": ["The remaining notes are on the crystal's structure and ground state.", "r²SCAN can give a metal moments that are too large, or that the real one lacks, and can choose the wrong order."], "structure": {"cell": {"a": 9.71, "c": 7.042}, "sites": [["La", "4d", "1/3", "2/3", 0], ["La", "6g", 0.2698, 0, 0.25], ["Sn", "6g", 0.6138, 0, 0.25], ["Br", "2b", 0, 0, 0]], "relaxed_in": "r²SCAN", "starting_structure": "a measured one from the Crystallography Open Database"}, "ground_state": {"method": "r²SCAN", "program": "dft", "energy_above_hull_meV_per_atom": 0, "magnetic_order": "ferromagnetic"}, "notes_on_the_results": {"notes": ["The anisotropy is not settled, since the spins' response to spin–orbit coupling could not be solved."]}, "run_times": {"this_calculation": ["r²SCAN single point with force-theorem magnetic anisotropy, stopped by an error (18 atoms, 96 k-points, spin-polarised): 1.8 min on 16 vCPUs (AMD EPYC)."]}}